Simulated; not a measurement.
{"material": "amorphous Ti₇₃Al₂₇ oxide", "nominal_atomic_percent": {"Al": 9.42, "O": 65.1, "Ti": 25.48}, "how_its_cells_were_made": "The learned potential PET-MAD-S 1.6 cooled 6 melts of about 102 atoms (starting temperature 3000 to 3300 K) at 67 to 74 K/ps, with its pressure corrected to DFT's, to 45% of their starting temperature, and then to 300 K in a few ps. VASP, in r²SCAN+rVV10 without spin, then relaxed each glass's atoms and volume at 0 K. Springs kept the hot anions from pairing. So fast a quench leaves more disorder than a real glass has, and the composition may really crystallise or unmix.", "cells": 5, "density": {"method": "The volume that VASP's r²SCAN+rVV10 gave after the learned potential's quench.", "known_error": "It was 4% from the measured density (root mean square) in 45 oxide glasses and dense films.", "g_per_cm3": 3.78}, "thermal_conductivity": {"method": "Calculated by the harmonic theory of Allen and Feldman, in r²SCAN+rVV10 without spin, by our plane-wave PAW DFT code. That relaxed each cell's atoms again at its volume, to 0.003 eV/Å, and found its force constants by perturbation theory, at 500 eV and Γ. They were interpolated to 4×4×4 wavevectors, with the long-ranged forces of the Born charges. A mode's diffusivity sums its couplings to the others by the heat flux, and we gave that sum's delta function a Gaussian's standard deviation of 1.3 meV, which is four spacings of the lower half of the modes. The modes have Bose–Einstein statistics, and the structure is frozen at every temperature. Anharmonicity, the long free paths of sound waves, any electrons' heat and a film's interfaces are left out.", "known_error": "It usually reads low, and it failed its check on films. For about 55 bulk oxide glasses at room temperature, it gave a median 0.8 of the measured value, and 0.65 to 1.1 for eight in ten. About a quarter of those were measured as diffusivities, which we multiplied by our own heat capacities. For 19 oxide and nitride films the median was 0.8 too, but that range was 0.5 to 1.6, and it predicted the changes between one laboratory's films no better than assuming none. In–Zn and In–Ga–Zn oxides read 0.45 to 0.75, and no oxide of Hf or Zr could be checked. Other temperatures are nearly unchecked, and the cold values can be much lower still, as Si₃N₄'s was at 100 K.", "numerical_tests": "In tests on three to fourteen oxide cells each, other k-points, a higher cutoff or HSE06 moved the value at 300 K by under 2%. Twice the atoms moved Al₂O₃'s by 2%, and SiO₂'s by −1 ± 8%. VASP's force constants, with our own sum, agreed within 3% in two cells.", "at_300_k_w_per_m_k": 1.3, "its_standard_error_over_the_cells": 0.03, "by_cell_at_300_k_w_per_m_k": {"1": 1.28, "2": 1.36, "3": 1.34, "4": 1.21, "5": 1.28}, "thermal_diffusivity_at_300_k_mm2_per_s": 0.49, "by_temperature_w_per_m_k": {"100 K": 0.544, "150 K": 0.826, "200 K": 1.04, "250 K": 1.19, "300 K": 1.3, "400 K": 1.43, "500 K": 1.51, "600 K": 1.56}}, "minimum_thermal_conductivity": {"method": "Cahill and Pohl's formula, for comparison, with the speeds of sound from Voigt's averages of VASP's r²SCAN+rVV10 elastic constants. For those a learned potential proposed how the ions follow a strain.", "known_error": "For about 75 oxides and nitrides, the value at 300 K was a median 1.0 times the measured one, and 0.7 to 1.6 for eight in ten. Such cells' Young's moduli average about a fifth under the measured ones, so the speeds are probably a tenth low.", "longitudinal_and_transverse_speeds_km_per_s": [6.76, 3.65], "at_300_k_w_per_m_k": 1.3, "at_high_temperature_w_per_m_k": 1.6}, "thermodynamics": {"method": "Our harmonic sums over the same r²SCAN+rVV10 modes of our DFT code, at constant volume.", "known_error": "They weren't checked against measurements. They leave out anharmonicity, expansion, the glass transition and the configurational entropy.", "heat_capacity_j_per_g_k": {"100 K": 0.232, "150 K": 0.39, "200 K": 0.521, "250 K": 0.623, "300 K": 0.699, "400 K": 0.799, "500 K": 0.858, "600 K": 0.895}, "vibrational_entropy_at_300_k_j_per_k_and_mole_of_atoms": 15.9, "zero_point_energy_mev_per_atom": 79.0}, "vibrations": {"method": "Our sums over the same harmonic r²SCAN+rVV10 modes and Allen–Feldman diffusivities of our DFT code, with the cells pooled. A participation ratio is 1 where all atoms share a mode's energy equally.", "known_error": "They weren't checked against measurements. In four cells of various glasses, VASP's wavenumbers agreed within about 5 cm⁻¹ (root mean square). So small a cell describes the lowest band poorly, and overstates a localised mode's participation ratio.", "columns": ["per cent of the modes", "their mean diffusivity in mm²/s", "per cent of the conductivity at 300 K", "their mean participation ratio at Γ", "per cent of the infrared intensity at Γ, by the Born charges of every cell"], "by_wavenumber_per_cm": {"0 to 100": [3.7, 1.001, 10.8, 0.34, 0.9], "100 to 200": [13.9, 0.613, 23.6, 0.44, 4.4], "200 to 300": [17.1, 0.529, 23.3, 0.47, 12.1], "300 to 400": [15.8, 0.469, 17.0, 0.49, 18.5], "400 to 500": [14.5, 0.386, 11.2, 0.45, 20.1], "500 to 600": [12.3, 0.333, 6.9, 0.41, 19.2], "600 to 700": [8.7, 0.282, 3.4, 0.32, 12.2], "700 to 800": [6.4, 0.31, 2.2, 0.27, 7.0], "800 to 900": [5.5, 0.304, 1.4, 0.22, 3.2], "900 to 1000": [1.8, 0.245, 0.3, 0.1, 2.2], "1000 to 1100": [0.2, 0.023, 0.0, 0.02, 0.3]}}, "dielectric_response": {"method": "Perturbation theory in r²SCAN+rVV10 by our DFT code, on a shifted 2×2×2 mesh, with the ions' part from the harmonic modes at Γ. One soft mode can dominate that part in a cell, so these are medians over every cell.", "known_error": "These weren't themselves checked against measurements. In 356 oxide cells both constants were a median 2% above those of a method in VASP, whose static constant erred by about 25% against measured oxides. That one was 1.6 to 1.8 times too high for five of nine films with much La or Zr, and only 0.4 to 0.6 of the four highest measured constants, those of Nb₂O₅, SrTa₂O₆, LaLuO₃ and a bismuth borate.", "electronic_dielectric_constant": 4.93, "static_dielectric_constant": 25.2, "mean_born_charges_e": {"Al": 3.28, "O": -2.45, "Ti": 5.04}}, "notes_on_the_results": {"remarks": ["One melt gave no relaxation. The relaxation stalled."]}, "run_times": ["r²SCAN+rVV10 relaxation, perturbation theory with a field and Allen–Feldman sums in our DFT code, 5 runs (98 to 103 atoms): 439 to 586 s each on 16 vCPUs (AMD EPYC)."]}